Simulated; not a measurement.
{"formula": "Sr3Ag2Sb3", "space_group": "Cmcm", "property": "orbital make-up of the electronic states", "method": {"name": "r²SCAN+rVV10, with Löwdin's projections of the states", "program": "our DFT code", "known_error": "In our tests on 61 crystals, our DFT code and VASP agreed within 0.05 eV on a centre and 1 point on a share nine times in ten, but another choice of orbitals often changes a share by 10 to 60% of itself, and typically moves a centre by 0.1 eV, or by 0.3 for an early metal's d and 0.7 for a metal's p."}, "notes": ["Our DFT code projects the states on free atoms' orbitals, made orthogonal by Löwdin's method, and our own script averages over energy, so counts and shares are approximate.", "A shell's centre is the mean energy of the middle 80% of its filled states, over all its element's atoms, and its marks are the means around their 10% and 90% points. Its count includes its share of the bonds, so a formally empty shell has one too.", "Energies are from the Fermi level, and states are counted down to −12 eV, or −17 for Sb 5s and Sb 5p. A shell may have gaps between its marks, so its centre is a mean and needn't be a level. Weight in a distant band can pull a mark far out, and the centre too.", "Densities of states are of both spins, and are converged to about 5%, except beside narrow peaks and in dips. Those at the Fermi level are averaged over about 0.1 eV, so beside a steep edge they take in its tail.", "The rest of the states lies in shells that aren't named, such as most elements' outer s, or in no orbital, as between the atoms. Most metals' empty p shells aren't projected on, so their neighbours' counts and shares take in part of that weight.", "The empty d shell of Sr is projected on for the shares, and not for the counts.", "The d shell of Sr is wide enough to take in part of the neighbours' states, so its weight at the Fermi level can be too high.", "These states are calculated without spin–orbit coupling, which would split Sb 5p."], "values": {"filled_shells": {"Ag 4d": {"electrons_per_atom": 9.9, "centre_eV": -5.08, "lower_mark_eV": -5.4, "upper_mark_eV": -4.2}, "Sb 5s": {"electrons_per_atom": 1.8, "centre_eV": -9.3, "lower_mark_eV": -10.0, "upper_mark_eV": -5.7}, "Sb 5p": {"electrons_per_atom": 4.5, "centre_eV": -2.3, "lower_mark_eV": -4.8, "upper_mark_eV": -0.7}}, "states_at_the_fermi_level_per_eV_per_atom": 0.28, "mean_states_per_eV_per_atom_in_ranges_from_the_fermi_level": {"−1.5 to 0 eV": 0.43, "−0.3 to 0 eV": 0.29, "0 to 0.3 eV": 0.28, "0 to 1.5 eV": 0.34}, "shares_at_the_fermi_level_percent": {"Sb 5p": 59, "Sr 4d": 24, "Ag 4d": 5, "Sb 5s": 3, "the rest": 8}, "states_at_the_fermi_level_per_eV_per_atom_of_its_element": {"Sr 4d": 0.18, "Ag 4d": 0.059, "Sb 5s": 0.026, "Sb 5p": 0.43}}, "structure": {"cell": {"a": 4.745, "b": 12.107, "c": 16.162}, "sites": [["Sr", "4c", 0, 0.1488, 0.25], ["Sr", "8f", 0, 0.419, 0.1026], ["Ag", "8f", 0, 0.2736, 0.6007], ["Sb", "4c", 0, 0.8541, 0.25], ["Sb", "8f", 0, 0.1252, 0.0475]], "relaxed_in": "r²SCAN+rVV10", "starting_structure": "a calculated one from the Alexandria database"}, "ground_state": {"method": "r²SCAN+rVV10", "program": "our DFT code", "energy_above_hull_meV_per_atom": 95, "magnetic_order": "none"}, "notes_on_the_results": {"notes": ["Within 1.5 eV of the Fermi level the density of states, per eV and atom and averaged over about 0.1 eV, is highest (0.86) at the lower end of that range. Within 1.5 eV of the Fermi level it is lowest (0.085) at +0.60 eV."]}, "run_times": {"this_property": ["Our DFT code, r²SCAN+rVV10 single point with density of states, 2 runs (16 atoms, 192 k-points, 900-point k-mesh for the density of states): 65 s to 3.0 min each on 16 vCPUs.", "Of these, the runs added for the analysis of the shells (methods run: r²SCAN+rVV10) used 17 vCPU-minutes.", "Of these, the runs added for the analysis of the Fermi level (methods run: r²SCAN+rVV10) used 47 vCPU-minutes.", "A calculation may also rest on runs that weren't added for it."]}}